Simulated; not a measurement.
{"formula": "ZnScInS4", "space_group": "Imma", "property": "lattice thermal conductivity", "of": {"temperature_K": 300}, "method": {"name": "the phonons' Boltzmann equation with three-phonon, four-phonon and isotope scattering, and wave-like tunnelling between branches, on forces from r²SCAN", "program": "The DFT code, phono3py 4.13 and FourPhonon 1.3, with our own scripts for the force constants", "known_error": "In our test of r²SCAN near 300 K on 44 crystals that are bonded in three dimensions, it lay typically 13% above single crystals' measured values and 50% above polycrystals', and one in ten was off by a factor of 2."}, "notes": ["The crystal is taken as perfectly ordered, and any mixing of its elements on one kind of site, as in a solid solution, would usually lower the conductivity, and greatly if their masses differ widely.", "The conductivity is a mean over directions, for the perfect lattice as it is at 0 K, whether or not that survives to this temperature.", "The force constants were fitted to the forces in 100 randomly displaced supercells, with Born charges found by perturbation theory with r²SCAN.", "The strongest bonds set the cubic forces' share, which says little of a loosely held atom.", "The carriers' medians are weighted by the heat that each mode carries, and that of the free path needn't be the product of the other two. These medians follow whichever modes still carry the heat, so more scattering can raise them.", "Branches are counted from the lowest at each wavevector.", "The phonons' mesh has 490 wavevectors, and a listed mode's share of the heat is that of all its equivalent wavevectors together. The modes nearest Γ also stand for the longer waves that the mesh misses, so their shares, and those of the lowest frequencies, depend on the mesh.", "Tunnelling between branches is in the conductivity, and is left out of the shares of the heat and of the medians.", "An element's sites are numbered in the order in which the structure lists them.", "Wavevectors q are in the reciprocal axes of the conventional cell.", "The remaining notes are on the crystal's structure and ground state.", "The gap in r²SCAN is typically 20 to 30% too narrow, by our tests."], "values": {"conductivity_W_per_m_K": 5.4, "conductivity_by_axis_W_per_m_K": {"a": 5.9, "b": 5.1, "c": 5.3}, "isotopically_pure_conductivity_W_per_m_K": 5.5, "conductivity_in_100_nm_grains_W_per_m_K": 2.7, "conductivity_by_axis_within_one_100_nm_grain_W_per_m_K": {"a": 3.1, "b": 2.5, "c": 2.4}, "frequency_below_which_heat_is_carried_in_100_nm_grains_cm-1": {"50%": 54, "90%": 181}, "percent_of_heat_by_the_lowest_three_branches_in_100_nm_grains": 62, "lattice_thermal_diffusivity_mm2_per_s": 3.0, "isochoric_heat_capacity_MJ_per_m3_K": 1.79, "heat_carriers": {"median_free_path_nm": 130, "median_speed_km_per_s": 2.8, "median_lifetime_ps": 37, "percent_of_heat_capacity_that_carries_half_the_heat": 0.29}, "frequency_below_which_heat_is_carried_cm-1": {"50%": 37, "90%": 113}, "percent_of_heat_by_frequency_cm-1": {"0 to 20": 7, "20 to 40": 48, "40 to 60": 23, "60 to 80": 7, "80 to 100": 3, "100 to 120": 2, "120 to 140": 2, "140 to 160": 2, "160 to 180": 1, "over 180": 5}, "percent_of_heat_by_branch": {"1": 26, "2": 38, "3": 17, "4": 2, "5": 4, "6": 1, "7 to 42": 13}, "modes_that_carry_the_most_heat": [{"branch": 2, "at": "q = (0, 0, 1/5)", "equivalent_wavevectors": 2, "frequency_cm-1": 21, "speed_km_per_s": 3.1, "lifetime_ps": 260, "percent_of_heat": 5.1}, {"branch": 2, "at": "q = (0, 1/7, 0)", "equivalent_wavevectors": 2, "frequency_cm-1": 21, "speed_km_per_s": 3.2, "lifetime_ps": 210, "percent_of_heat": 4.4}, {"branch": 3, "at": "q = (1/7, 0, 0)", "equivalent_wavevectors": 2, "frequency_cm-1": 36, "speed_km_per_s": 5.4, "lifetime_ps": 74, "percent_of_heat": 4.4}, {"branch": 1, "at": "q = (0, 0, 1/5)", "equivalent_wavevectors": 2, "frequency_cm-1": 20, "speed_km_per_s": 3.1, "lifetime_ps": 230, "percent_of_heat": 4.3}, {"branch": 2, "at": "q = (1/7, 0, 0)", "equivalent_wavevectors": 2, "frequency_cm-1": 20, "speed_km_per_s": 3.1, "lifetime_ps": 210, "percent_of_heat": 4.2}, {"branch": 2, "at": "q = (1/7, 1/7, 1/5)", "equivalent_wavevectors": 8, "frequency_cm-1": 35, "speed_km_per_s": 3.0, "lifetime_ps": 64, "percent_of_heat": 3.5}, {"branch": 2, "at": "q = (1/7, 1/7, 0)", "equivalent_wavevectors": 4, "frequency_cm-1": 30, "speed_km_per_s": 3.0, "lifetime_ps": 110, "percent_of_heat": 3.5}, {"branch": 3, "at": "q = (0, 1/7, 0)", "equivalent_wavevectors": 2, "frequency_cm-1": 37, "speed_km_per_s": 5.6, "lifetime_ps": 47, "percent_of_heat": 3.0}], "heat_capacity_weighted_anharmonic_linewidth_percent_of_frequency": 2.3, "cubic_forces_at_classical_thermal_displacements_percent_of_harmonic": 20, "four_phonon_percent_of_heat_carrying_phonons_scattering": 8, "tunnelling_percent_of_conductivity": 5}, "structure": {"cell": {"a": 7.419, "b": 7.496, "c": 10.636}, "sites": [["Zn", "4e", 0, 0.25, 0.6273], ["Sc", "4c", 0.25, 0.25, 0.25], ["In", "4a", 0, 0, 0], ["S", "8h", 0, 0.0109, 0.2492], ["S", "8i", 0.2438, 0.25, 0.0062]], "relaxed_in": "r²SCAN", "starting_structure": "a calculated one from the Alexandria database"}, "ground_state": {"method": "r²SCAN", "program": "dft", "energy_above_hull_meV_per_atom": 20, "magnetic_order": "none"}, "notes_on_the_results": {"notes": ["The conductivity would be 8% higher without four-phonon scattering, and unchanged in the relaxation-time approximation.", "Our own correction for the longest sound waves, which phono3py's mesh samples poorly, gives 20% of the conductivity.", "The grains' walls are taken to scatter every phonon. The conductivity in grains includes 0.30 W/(m K) of tunnelling, which was calculated again with the walls' scattering added to the modes' widths. The values by axis within one grain include tunnelling.", "Tunnelling isn't calculated again for the mean values without four-phonon scattering and with one isotope of each element, but is held at 0.30 W/(m K).", "By the fitted force constants, the lowest optical mode at Γ is 55 cm⁻¹, with 76% of its kinetic energy on In and 15% on S (14% on S1); and the lowest mode of the waves that double the cell, at q = (1/2, 0, 1/2), is 51 cm⁻¹, with 77% of its kinetic energy on In and 18% on S (16% on S2). A mode can be low because its atoms are heavy, so these shares needn't show which atom is held most loosely.", "A separate calculation of its harmonic spectrum, by frozen waves, found no imaginary mode at its own wavevectors."]}, "run_times": {"this_property": ["Drawing of randomly displaced supercells: 2 s on 4 vCPUs (Intel Xeon).", "r²SCAN single point, 104 runs: from 8 s (42 atoms, 9 k-points) to 27 s (70 atoms, 12 k-points) on 16 vCPUs (AMD EPYC), summing to 24 min.", "r²SCAN DFPT permittivity and Born charges with their ground state (14 atoms, 48 k-points, 5×5×5 k-mesh for the density and further k-points of its own for the field's response): 45 s on 16 vCPUs (AMD EPYC).", "phono3py and FourPhonon, phonon Boltzmann transport with three-phonon scattering and randomly sampled four-phonon processes, after a fit of force constants to given forces (14 atoms, 490 three-phonon q-points): 2.9 min on 16 vCPUs (Intel Xeon).", "Together these used 7.5 vCPU-hours."]}}